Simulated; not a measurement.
{"material": "amorphous SiO₂/largely crystalline HfO₂ with an oxide layer of 50% Ba and 50% Y, at 3.6×10¹⁴ cations/cm²", "family": "thinner and thicker dipole layers between amorphous silica and largely crystalline hafnia", "design": {"dopant": "Y", "codopant": "Ba", "share": 50, "cations": 4}, "added_cations_1e14_per_cm2": {"Ba": 1.81, "Y": 1.81}, "method": "Learned potentials made this structure. NEP89 quenched the two films, and PET-MAD relaxed them, and then, with every mass set to 25 u, melted the middle of the stack at 5000 K, held it at 3200 K for 4.5 ps, cooled it to 1400 K in 9 ps and then to 100 K, and relaxed it. r²SCAN at 500 eV (PAW, Γ point, dipole correction) then relaxed it for up to 12 steps, towards 0.12 eV/Å. Atoms tagged 0 stayed where the potentials put them, and those tagged 2 moved as one body. The undoped stacks' and crystalline oxides' values were calculated beforehand in the DFT code, with the same PAW files. A threshold shift is the vacuum step of a blank, which is the same stack with a layer of HfO₂, less this stack's. The blank's layer has as many cations as this one. What HSE06 adds to the blank is taken from a blank with eight. No cell was tested for whether bonds still join the silica to the hafnia.", "check_against_measurements": "At this dose the method failed its check. With La, Al and Y, mean shifts from the blank were 0.165 V off, where predicting no shift gives 0.166, though the three came out in the measured order. From the stack with no layer, which wasn't the check's zero, they were 0.05 V off. The measured values were interpolated or scaled from other doses, and the other elements and quantities are unchecked at this one. No measured shift was compared for Ba. Measured with Y alone, in other stacks: −0.14 V for 0.1 nm of its oxide, and −0.22 V for 0.7 nm (Zheng et al., IEEE Transactions on Electron Devices, 2022).", "limits": "There is no silicon channel, gate metal or fixed charge, and the layer was put at the interface by hand. The potentials have no explicit long-range electrostatics. PET-MAD's energies favour large dipoles more than r²SCAN's do, so it probably exaggerates differences between layers. The slab's free faces can set its gap. The melt's height is fixed by an assumed volume for each oxide, which the added thickness mostly repeats.", "note": "This is one small glass. Its step scatters from glass to glass by 0.6 to 1.2 V, depending on the layer, so only the mean of many is a prediction. A state's shares are as the DFT code divides it among the atoms, and another division would give other shares.", "zero_of_the_shifts": "The blank only adds HfO₂ to HfO₂, which should shift nothing, yet its vacuum step lies 0.21 ± 0.05 V from that of the stack with no layer, for an unknown cause. So the zero of these shifts is unsure by about that much, and those from the blank were mostly more negative than the measured ones.", "threshold_shift_of_all_cells_V": {"mean": -0.535, "standard_error": 0.074, "cells": 128, "mean_from_the_stack_with_no_layer": -0.322}, "r2SCAN": {"vacuum_step_hafnia_less_silica_eV": -0.884, "slab_gap_eV": 4.503, "highest_filled_state_shares": {"Si": 0.0, "O": 0.92, "Hf": 0.05, "Ba": 0.0, "Y": 0.02}, "lowest_empty_state_shares": {"Si": 0.01, "O": 0.42, "Hf": 0.54, "Ba": 0.02, "Y": 0.01}, "threshold_shift_V": -0.661, "largest_force_left_eV_per_angstrom": 0.118, "dopants": {"Ba": {"effective_coordination_number": 5.34, "oxygen_bond_angstrom": 2.7, "share_of_its_oxygens_on_Si": 0.64, "share_of_its_oxygens_on_Hf": 0.45}, "Y": {"effective_coordination_number": 4.88, "oxygen_bond_angstrom": 2.24, "share_of_its_oxygens_on_Si": 0.7, "share_of_its_oxygens_on_Hf": 0.3}}, "Si_O_Si_bridges": 44, "oxygens_on_one_Si": 8, "O_O_bonds": 0}, "structure_from_the_learned_potentials": {"cell_angstrom": [10.5, 10.5, 28.0], "elements": "Si O Si Si Si O O O O Si O O Si O O O O O Si O O Si O O Si Si O Si O Si O O O O Si O O Si O Si O O O Si Si O Si Si Si O Si O O O Si O O O O O O O O Si O O O O O Si O O O Hf Hf Hf Hf Hf Hf O Hf O Hf O O O O O Hf Hf O O O O Hf O O O Hf O O O O O Hf O O O O Hf Hf Hf Hf O O O O O O O O Hf O Hf O O O Hf O O O O Hf O O O O Hf O Hf O O Hf O O Ba O Y Ba Y O O O", "tags": "111101100011101111100011001001100010010001111001001111000110010000110111121221211111212122211222211112121211212212112211112112211122112222221222111111111", "positions_angstrom": [[7.308, 7.32, 14.511], [8.667, 8.717, 10.296], [4.487, 7.594, 13.41], [2.116, 6.988, 9.513], [8.864, 7.868, 6.354], [0.272, 4.473, 12.1], [1.15, 5.646, 9.784], [5.533, 2.681, 6.691], [7.373, 4.471, 6.051], [2.384, 2.802, 8.907], [1.47, 9.104, 13.282], [8.549, 6.076, 9.75], [5.965, 6.114, 11.064], [10.433, 10.126, 8.582], [4.439, 10.084, 10.524], [8.803, 0.951, 9.862], [0.386, 6.845, 13.037], [3.445, 1.822, 9.639], [7.914, 7.561, 9.416], [9.747, 3.645, 5.402], [7.304, 3.575, 8.496], [9.928, 2.061, 5.783], [4.985, 6.828, 12.112], [10.309, 10.279, 11.713], [4.35, 5.27, 8.811], [6.373, 3.944, 7.202], [2.13, 7.653, 11.042], [0.784, 9.171, 7.57], [3.167, 4.187, 8.692], [1.715, 7.61, 12.69], [2.972, 7.035, 13.633], [6.188, 0.344, 5.673], [8.029, 0.079, 7.518], [1.421, 7.861, 8.256], [0.465, 4.31, 10.534], [2.064, 2.247, 7.444], [4.922, 0.519, 8.025], [6.56, 1.412, 11.835], [10.311, 8.581, 6.433], [8.949, 4.845, 6.184], [3.718, 6.763, 8.891], [7.904, 5.791, 14.514], [7.841, 7.964, 13.148], [8.552, 4.545, 9.041], [4.751, 0.887, 9.589], [1.906, 10.106, 6.887], [2.13, 1.106, 6.31], [8.885, 10.225, 10.943], [5.07, 1.144, 6.525], [5.334, 5.141, 7.543], [4.089, 10.41, 12.092], [4.338, 9.162, 13.086], [6.066, 1.588, 10.267], [7.078, 5.332, 11.872], [7.746, 10.481, 5.912], [3.649, 1.097, 5.727], [9.071, 6.394, 5.679], [5.156, 5.018, 10.181], [9.448, 3.822, 10.112], [9.815, 1.931, 7.412], [0.899, 1.515, 5.312], [5.178, 0.991, 12.608], [9.45, 4.824, 7.741], [9.256, 0.728, 8.35], [8.181, 7.773, 7.839], [7.981, 8.925, 5.472], [7.271, 2.552, 12.661], [7.635, 0.11, 11.916], [8.751, 1.072, 5.195], [1.133, 0.073, 12.705], [6.429, 7.331, 10.006], [1.24, 2.997, 9.987], [1.769, 1.003, 19.172], [7.024, 9.152, 22.376], [5.101, 7.383, 17.318], [8.774, 6.568, 21.277], [5.272, 1.316, 21.274], [3.488, 4.866, 18.663], [5.272, 6.566, 21.278], [7.081, 1.064, 17.059], [7.032, 4.929, 18.619], [5.54, 9.047, 18.375], [8.813, 2.424, 17.259], [3.434, 6.22, 17.117], [1.771, 10.447, 22.745], [8.84, 2.571, 15.247], [0.027, 5.16, 20.798], [1.765, 6.32, 19.124], [0.023, 9.155, 22.377], [1.772, 6.566, 21.281], [0.02, 10.409, 20.792], [8.795, 3.823, 18.809], [3.316, 3.515, 17.094], [3.521, 10.404, 20.79], [0.023, 3.903, 22.378], [7.024, 2.429, 20.986], [1.77, 2.753, 22.802], [5.267, 3.831, 18.707], [8.908, 7.489, 17.354], [3.473, 1.034, 17.175], [8.821, 6.33, 19.1], [8.774, 8.004, 22.804], [6.967, 6.463, 17.256], [5.272, 10.445, 22.747], [7.029, 10.43, 18.697], [0.024, 7.685, 20.986], [0.073, 6.255, 17.116], [1.786, 9.046, 18.924], [8.771, 10.446, 22.751], [3.602, 10.154, 18.591], [8.774, 1.317, 21.276], [3.523, 9.152, 22.375], [10.494, 10.167, 18.616], [1.773, 8.006, 22.805], [5.264, 1.014, 19.122], [7.092, 3.67, 16.984], [7.025, 10.402, 20.791], [3.522, 7.679, 20.989], [5.151, 6.362, 19.086], [0.059, 1.03, 17.155], [8.605, 9.077, 18.553], [5.186, 2.429, 17.095], [0.022, 2.437, 20.984], [1.776, 2.297, 17.654], [3.46, 8.702, 17.062], [7.024, 7.679, 20.987], [8.77, 5.195, 22.748], [1.77, 7.6, 17.529], [1.758, 3.752, 19.085], [0.098, 8.744, 17.053], [5.273, 2.753, 22.801], [3.519, 5.152, 20.795], [0.042, 4.906, 18.67], [8.804, 1.078, 19.108], [7.02, 5.153, 20.793], [3.522, 2.43, 20.987], [5.271, 5.194, 22.751], [3.521, 3.901, 22.378], [8.774, 2.754, 22.804], [1.77, 1.318, 21.273], [5.282, 2.794, 15.238], [5.273, 8.004, 22.801], [7.023, 3.901, 22.376], [1.773, 5.196, 22.757], [0.618, 1.099, 13.799], [0.772, 3.529, 14.347], [5.57, 7.355, 14.695], [8.977, 6.186, 12.381], [8.822, 0.012, 14.482], [7.07, 3.66, 14.502], [0.196, 3.535, 17.085], [7.902, 8.252, 15.726], [2.576, 0.522, 12.092]]}, "structure_after_r2SCAN": {"cell_angstrom": [10.5, 10.5, 28.0], "elements": "Si O Si Si Si O O O O Si O O Si O O O O O Si O O Si O O Si Si O Si O Si O O O O Si O O Si O Si O O O Si Si O Si Si Si O Si O O O Si O O O O O O O O Si O O O O O Si O O O Hf Hf Hf Hf Hf Hf O Hf O Hf O O O O O Hf Hf O O O O Hf O O O Hf O O O O O Hf O O O O Hf Hf Hf Hf O O O O O O O O Hf O Hf O O O Hf O O O O Hf O O O O Hf O Hf O O Hf O O Ba O Y Ba Y O O O", "tags": "111101100011101111100011001001100010010001111001001111000110010000110111121221211111212122211222211112121211212212112211112112211122112222221222111111111", "positions_angstrom": [[7.177, 7.405, 14.341], [8.673, 8.689, 10.27], [4.354, 7.581, 13.297], [2.11, 6.994, 9.498], [8.864, 7.868, 6.354], [0.253, 4.601, 12.034], [1.146, 5.652, 9.723], [5.533, 2.681, 6.691], [7.373, 4.471, 6.051], [2.384, 2.802, 8.907], [1.443, 9.168, 13.268], [8.523, 6.045, 9.764], [5.922, 6.076, 11.073], [10.433, 10.126, 8.582], [4.384, 10.06, 10.469], [8.792, 0.945, 9.857], [0.245, 6.982, 13.018], [3.432, 1.825, 9.642], [7.898, 7.539, 9.41], [9.747, 3.645, 5.402], [7.304, 3.575, 8.496], [9.928, 2.061, 5.783], [4.836, 6.784, 12.013], [10.237, 10.28, 11.725], [4.35, 5.27, 8.811], [6.373, 3.944, 7.202], [2.051, 7.69, 11.009], [0.784, 9.171, 7.57], [3.167, 4.187, 8.692], [1.607, 7.676, 12.647], [2.845, 7.034, 13.555], [6.188, 0.344, 5.673], [8.029, 0.079, 7.518], [1.421, 7.861, 8.256], [0.458, 4.337, 10.488], [2.064, 2.247, 7.444], [4.922, 0.519, 8.025], [6.51, 1.366, 11.775], [10.311, 8.581, 6.433], [8.949, 4.845, 6.184], [3.718, 6.763, 8.891], [7.883, 5.929, 14.45], [7.639, 7.959, 12.916], [8.552, 4.522, 9.036], [4.719, 0.876, 9.571], [1.906, 10.106, 6.887], [2.13, 1.106, 6.31], [8.837, 10.202, 10.921], [5.07, 1.144, 6.525], [5.334, 5.141, 7.543], [4.009, 10.412, 12.024], [4.23, 9.147, 12.996], [6.044, 1.566, 10.212], [6.97, 5.286, 11.972], [7.746, 10.481, 5.912], [3.649, 1.097, 5.727], [9.071, 6.394, 5.679], [5.172, 4.97, 10.156], [9.446, 3.789, 10.096], [9.815, 1.931, 7.412], [0.899, 1.515, 5.312], [5.114, 0.976, 12.537], [9.45, 4.824, 7.741], [9.256, 0.728, 8.35], [8.181, 7.773, 7.839], [7.981, 8.925, 5.472], [7.26, 2.496, 12.562], [7.546, 0.042, 11.844], [8.751, 1.072, 5.195], [1.083, 0.125, 12.672], [6.428, 7.285, 10.023], [1.24, 3.011, 9.99], [1.566, 1.062, 18.876], [6.814, 9.223, 22.076], [4.898, 7.464, 17.019], [8.564, 6.639, 20.977], [5.061, 1.388, 20.974], [3.276, 4.948, 18.359], [5.062, 6.637, 20.978], [6.879, 1.147, 16.756], [6.818, 5.026, 18.336], [5.335, 9.132, 18.068], [8.597, 2.537, 17.028], [3.232, 6.298, 16.812], [1.56, 10.518, 22.445], [8.698, 2.73, 15.025], [-0.183, 5.231, 20.497], [1.562, 6.392, 18.824], [-0.187, 9.226, 22.076], [1.562, 6.638, 20.981], [-0.191, 10.48, 20.492], [8.582, 3.923, 18.561], [3.081, 3.598, 16.776], [3.31, 10.475, 20.49], [-0.187, 3.974, 22.078], [6.814, 2.501, 20.686], [1.56, 2.824, 22.502], [5.048, 3.912, 18.394], [8.713, 7.567, 17.077], [3.285, 1.115, 16.887], [8.621, 6.416, 18.811], [8.564, 8.075, 22.504], [6.775, 6.559, 16.983], [5.062, 10.516, 22.447], [6.815, 10.509, 18.398], [-0.186, 7.756, 20.686], [-0.123, 6.335, 16.831], [1.579, 9.117, 18.623], [8.56, 10.517, 22.451], [3.408, 10.227, 18.289], [8.564, 1.388, 20.976], [3.313, 9.224, 22.075], [10.285, 10.235, 18.323], [1.562, 8.078, 22.505], [5.065, 1.093, 18.826], [6.898, 3.762, 16.717], [6.814, 10.474, 20.491], [3.312, 7.75, 20.689], [4.94, 6.438, 18.785], [-0.158, 1.105, 16.87], [8.403, 9.16, 18.267], [4.98, 2.529, 16.784], [-0.188, 2.508, 20.683], [1.572, 2.368, 17.388], [3.259, 8.782, 16.767], [6.813, 7.75, 20.687], [8.559, 5.266, 22.448], [1.567, 7.683, 17.227], [1.568, 3.818, 18.813], [-0.111, 8.832, 16.76], [5.062, 2.824, 22.5], [3.309, 5.223, 20.495], [-0.156, 4.994, 18.394], [8.586, 1.165, 18.813], [6.81, 5.224, 20.492], [3.312, 2.501, 20.687], [5.06, 5.265, 22.45], [3.311, 3.972, 22.078], [8.564, 2.825, 22.504], [1.56, 1.39, 20.973], [5.116, 2.957, 14.947], [5.063, 8.075, 22.501], [6.813, 3.972, 22.076], [1.562, 5.267, 22.457], [0.595, 1.195, 13.729], [0.712, 3.652, 14.26], [5.436, 7.35, 14.567], [8.916, 6.243, 12.296], [8.73, 0.194, 14.392], [6.938, 3.816, 14.244], [-0.015, 3.611, 16.863], [7.7, 8.43, 15.496], [2.506, 0.535, 11.992]]}, "run_times": ["melt and quench of 2 cells with the learned potential PET-MAD, 64 runs (153 atoms): 1,870 to 5,090 s each on 4 vCPUs (AMD EPYC, Intel Xeon).", "r²SCAN relaxation, 128 runs (153 atoms): 103 to 1,250 s each on 16 vCPUs (AMD EPYC, Intel Xeon).", "HSE06 single point, 4 runs (153 atoms): 381 to 768 s each on 16 vCPUs (AMD EPYC, Intel Xeon)."]}